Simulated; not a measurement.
{"material": "Im-3m Fe(110) on I4/mmm TiH₂(101)", "family": "joints between two conductors", "design": {"substrate": "TiH2", "film": "Fe", "fit": 1}, "method": "One abrupt interface between two stoichiometric slabs in vacuum, at 0 K, with the film strained to the substrate. Indices are on the axes of each space group's standard setting. Each crystal was relaxed beforehand in r²SCAN+rVV10 in VASP. The learned potential PET-MAD ranked its faces and endings, and with D3 chose the arrangement, and but for magnetic metals and some other magnets set the film's thinning and inner displacements and each slab's far face, which DFT holds as they are. r²SCAN+rVV10 in our DFT code (PAW, 480 eV, dipole correction) relaxed up to 6 Å on each side of the interface, and the same atoms of each slab alone, for up to three pairs of endings. The values are those of the pair with the highest work of separation less the cost of its two cuts, which is the potential's less what the bare slabs gain in DFT.", "check_against_measurements": {"summary": "The works were compared with published values for 30 pairs. The 6 pairs of solid elements, whose values rest on estimated surface energies, were 0.27 J/m² off (root mean square), but the 24 of a metal on a carbide, nitride or boride, mostly measured as liquid drops and then raised by 28% (the median by which the solid metals' calculated surface energies exceed their liquids' measured surface tensions), were 1.3 J/m² too high on average, and their differences hardly beat predicting none (1.15 against 1.26 J/m²). The work functions of 41 faces, nearly all of elements, were 0.31 eV off, and 0.11 eV too low on average. Works between other compounds, and the distance, are unchecked. About a fifth of the library was added after this comparison: most of its magnets, ordered alloys and semimetals, every crystal of over 24 atoms, and those with Pr, Nd or a noble gas.", "properties": {"work of separation": {"bar": "missed, with an error in a change of 1.18 J/m², against a bar of 0.45 and 1.44 for predicting no change", "least_change_taken_as_resolved": "1.45 J/m²"}, "contact potential": {"bar": "missed, with an error in a change of 0.41 eV, against a bar of 0.30 and 0.82 for predicting no change", "least_change_taken_as_resolved": "0.45 eV"}}}, "warnings": ["Nothing tests how far the two crystals would react in time, or whether this interface could be grown. Other faces, endings or oxygen contents can give very different values."], "substrate": {"formula": "TiH2", "space_group": "I4/mmm", "lattice_lengths_A": [3.194, 3.194, 4.168], "face": "(101)", "cells_in_the_ending": 1, "outer_planes_before_relaxing": "H, Ti at 0.6 Å, H at 1.3 Å, H at 2.5 Å", "on_the_relaxed_bare_face": "each element's outermost atom lies at a depth of 0.0 Å for H and 0.8 Å for Ti", "bare_work_function_eV": 4.14}, "film": {"formula": "Fe", "space_group": "Im-3m", "lattice_lengths_A": [2.855, 2.855, 2.855], "face": "(110)", "cells_in_the_ending": 1, "outer_planes_before_relaxing": "Fe, Fe at 2.0 Å", "note": "The lattice lengths are the unstrained crystal's, and the bare levels the strained film's.", "bare_work_function_eV": 5.07}, "fit": "9 cells of Fe(110) on 6 of TiH₂(101), with [3-31] along [11-1], in 50.3 Å² and 126 atoms; the film is strained by −1.2% and −1.9% in the plane and +1.7% along its normal", "values": {"work_of_separation_J_per_m2": 3.37, "shortest_distance_across_A": 1.76, "contact_potential_eV": 0.93}, "standard_errors": {}, "definitions": {"work_of_separation_J_per_m2": "The energy to part the interface into two relaxed slabs, with the film still strained.", "shortest_distance_across_A": "The shortest distance between an atom of the substrate and one of the film.", "contact_potential_eV": "The film's work function less the substrate's, on the bare faces that join."}, "search": ["the learned potential PET-MAD, with D3's dispersion, relaxed 32 placings, and has a work of separation of 4.18 J/m² for this one", "TiH₂ ends, before relaxing and in one cell of its face, in H, Ti at 0.6 Å, H at 1.3 Å, H at 2.5 Å", "the potential has no spin, and was given Cr in place of Fe", "in the search, ferromagnetic Fe kept its bulk's structure throughout"], "other_endings": [], "bonding": "shortest distance across 1.76 Å (Fe–H, the film's atom first); contacts within 1.17 times their covalent radii and 0.7 Å of both atoms' shortest: Fe–H 9.9 per nm² at 1.76–1.89 Å, Fe–Ti 8.0 per nm² at 2.43–2.60 Å", "structure": {"cell_A": [[6.146, 0.0, 0.0], [1.906, 8.186, 0.0], [0.0, 0.0, 34.56]], "symbols": "H Ti H H Ti H H Ti H H Ti H H Ti H H Ti H H Ti H H Ti H H Ti H H Ti H H Ti H H Ti H H Ti H H Ti H H Ti H H Ti H H Ti H H Ti H H Ti H H Ti H H Ti H H Ti H H Ti H H Ti H Fe Fe Fe Fe Fe Fe Fe Fe Fe Fe Fe Fe Fe Fe Fe Fe Fe Fe Fe Fe Fe Fe Fe Fe Fe Fe Fe Fe Fe Fe Fe Fe Fe Fe Fe Fe Fe Fe Fe Fe Fe Fe Fe Fe Fe Fe Fe Fe Fe Fe Fe Fe Fe Fe", "substrate_atoms": 72, "positions_from_the_learned_potential_A": [[0.51, 1.54, 6.82], [5.15, 2.46, 7.6], [1.96, 0.66, 8.19], [5.09, 2.5, 9.44], [1.89, 0.71, 10.1], [6.51, 1.64, 10.72], [1.83, 0.76, 11.99], [6.44, 1.68, 12.62], [4.93, 2.61, 13.23], [6.42, 1.66, 14.52], [1.95, 7.97, 15.16], [1.65, 0.88, 15.97], [3.58, 1.54, 6.82], [2.08, 2.46, 7.6], [5.03, 0.66, 8.19], [2.01, 2.5, 9.44], [4.96, 0.71, 10.1], [3.43, 1.64, 10.72], [4.9, 0.76, 11.99], [3.38, 1.69, 12.62], [1.85, 2.61, 13.23], [3.45, 1.7, 14.51], [5.04, 8.12, 15.17], [4.89, 0.74, 16.31], [2.17, 4.27, 6.82], [6.81, 5.19, 7.6], [3.62, 3.39, 8.19], [6.74, 5.23, 9.44], [3.55, 3.44, 10.1], [2.02, 4.37, 10.72], [3.48, 3.49, 11.99], [1.95, 4.42, 12.61], [6.57, 5.34, 13.22], [1.91, 4.45, 14.48], [1.91, 2.62, 15.15], [3.38, 3.62, 15.81], [5.24, 4.27, 6.82], [3.74, 5.19, 7.6], [6.69, 3.39, 8.19], [3.67, 5.23, 9.44], [6.62, 3.44, 10.1], [5.09, 4.37, 10.72], [6.55, 3.48, 11.99], [5.02, 4.42, 12.61], [3.49, 5.35, 13.24], [4.96, 4.5, 14.49], [4.98, 2.76, 15.19], [6.56, 3.54, 15.84], [3.83, 7.0, 6.82], [2.32, 7.92, 7.6], [5.28, 6.12, 8.19], [2.26, 7.96, 9.44], [5.21, 6.17, 10.1], [3.68, 7.1, 10.72], [5.13, 6.21, 11.99], [3.6, 7.14, 12.61], [2.08, 8.07, 13.22], [3.54, 7.17, 14.49], [3.44, 5.39, 15.2], [4.97, 6.33, 16.21], [6.9, 7.0, 6.82], [5.4, 7.92, 7.6], [2.2, 6.12, 8.19], [5.33, 7.96, 9.44], [2.14, 6.17, 10.1], [6.75, 7.1, 10.72], [2.06, 6.21, 11.99], [6.67, 7.15, 12.6], [5.16, 8.08, 13.22], [6.54, 7.15, 14.49], [6.5, 5.36, 15.18], [1.88, 6.2, 15.83], [2.78, 2.67, 27.74], [2.46, 1.3, 25.69], [2.78, 2.67, 23.64], [2.46, 1.3, 21.58], [2.78, 2.67, 19.53], [2.46, 1.3, 17.48], [5.04, 3.58, 27.74], [4.72, 2.21, 25.69], [5.04, 3.58, 23.64], [4.72, 2.21, 21.58], [5.04, 3.58, 19.53], [4.72, 2.21, 17.48], [1.15, 4.49, 27.74], [0.84, 3.12, 25.69], [1.15, 4.49, 23.64], [0.84, 3.12, 21.58], [1.15, 4.49, 19.53], [0.84, 3.12, 17.48], [3.41, 5.4, 27.74], [3.1, 4.03, 25.69], [3.41, 5.4, 23.64], [3.1, 4.03, 21.58], [3.41, 5.4, 19.53], [3.1, 4.03, 17.48], [5.67, 6.31, 27.74], [5.36, 4.94, 25.69], [5.67, 6.31, 23.64], [5.36, 4.94, 21.58], [5.67, 6.31, 19.53], [5.36, 4.94, 17.48], [1.79, 7.22, 27.74], [1.47, 5.85, 25.69], [1.79, 7.22, 23.64], [1.47, 5.85, 21.58], [1.79, 7.22, 19.53], [1.47, 5.85, 17.48], [4.05, 8.13, 27.74], [3.73, 6.76, 25.69], [4.05, 8.13, 23.64], [3.73, 6.76, 21.58], [4.05, 8.13, 19.53], [3.73, 6.76, 17.48], [4.4, 0.85, 27.74], [5.99, 7.67, 25.69], [4.4, 0.85, 23.64], [5.99, 7.67, 21.58], [4.4, 0.85, 19.53], [5.99, 7.67, 17.48], [0.52, 1.76, 27.74], [0.2, 0.39, 25.69], [0.52, 1.76, 23.64], [0.2, 0.39, 21.58], [0.52, 1.76, 19.53], [0.2, 0.39, 17.48]], "relaxed_positions_A": [[0.51, 1.54, 6.82], [5.15, 2.46, 7.6], [1.96, 0.66, 8.19], [5.09, 2.5, 9.44], [1.89, 0.71, 10.1], [6.51, 1.64, 10.72], [1.82, 0.76, 12.0], [6.43, 1.69, 12.64], [4.92, 2.62, 13.29], [6.4, 1.68, 14.56], [1.98, 8.01, 15.21], [1.65, 0.85, 15.94], [3.58, 1.54, 6.82], [2.08, 2.46, 7.6], [5.03, 0.66, 8.19], [2.01, 2.5, 9.44], [4.96, 0.71, 10.1], [3.43, 1.64, 10.72], [4.89, 0.76, 12.0], [3.37, 1.69, 12.64], [1.84, 2.61, 13.26], [3.4, 1.7, 14.54], [5.06, 8.11, 15.2], [4.82, 0.77, 16.2], [2.17, 4.27, 6.82], [6.81, 5.19, 7.6], [3.62, 3.39, 8.19], [6.74, 5.23, 9.44], [3.55, 3.44, 10.1], [2.02, 4.37, 10.72], [3.48, 3.49, 12.0], [1.94, 4.42, 12.62], [6.57, 5.34, 13.26], [1.92, 4.44, 14.51], [1.86, 2.62, 15.17], [3.36, 3.61, 15.77], [5.24, 4.27, 6.82], [3.74, 5.19, 7.6], [6.69, 3.39, 8.19], [3.67, 5.23, 9.44], [6.62, 3.44, 10.1], [5.09, 4.37, 10.72], [6.55, 3.48, 12.0], [5.02, 4.42, 12.63], [3.49, 5.34, 13.27], [4.98, 4.45, 14.53], [4.93, 2.69, 15.26], [6.5, 3.55, 15.82], [3.83, 7.0, 6.82], [2.32, 7.92, 7.6], [5.28, 6.12, 8.19], [2.26, 7.96, 9.44], [5.21, 6.17, 10.1], [3.68, 7.1, 10.72], [5.13, 6.21, 12.0], [3.59, 7.15, 12.62], [2.07, 8.07, 13.27], [3.55, 7.17, 14.52], [3.46, 5.38, 15.2], [4.97, 6.29, 16.09], [6.9, 7.0, 6.82], [5.4, 7.92, 7.6], [2.2, 6.12, 8.19], [5.33, 7.96, 9.44], [2.14, 6.17, 10.1], [6.75, 7.1, 10.72], [2.06, 6.22, 12.0], [6.67, 7.15, 12.62], [5.15, 8.08, 13.27], [6.58, 7.16, 14.52], [6.52, 5.36, 15.2], [1.91, 6.23, 15.8], [2.78, 2.67, 27.74], [2.46, 1.31, 25.69], [2.78, 2.67, 23.64], [2.46, 1.31, 21.59], [2.76, 2.68, 19.54], [2.44, 1.31, 17.49], [5.04, 3.58, 27.74], [4.72, 2.22, 25.69], [5.04, 3.58, 23.64], [4.71, 2.22, 21.6], [5.03, 3.6, 19.56], [4.67, 2.17, 17.62], [1.15, 4.49, 27.74], [0.83, 3.13, 25.69], [1.15, 4.49, 23.64], [0.83, 3.13, 21.6], [1.15, 4.5, 19.53], [0.76, 3.16, 17.49], [3.41, 5.4, 27.74], [3.09, 4.04, 25.69], [3.41, 5.4, 23.64], [3.09, 4.04, 21.59], [3.41, 5.41, 19.52], [3.06, 3.99, 17.46], [5.67, 6.31, 27.74], [5.35, 4.95, 25.69], [5.67, 6.31, 23.64], [5.35, 4.95, 21.59], [5.68, 6.31, 19.54], [5.32, 4.95, 17.48], [1.79, 7.22, 27.74], [1.47, 5.85, 25.69], [1.79, 7.22, 23.64], [1.47, 5.85, 21.58], [1.8, 7.22, 19.55], [1.53, 5.89, 17.49], [4.05, 8.13, 27.74], [3.73, 6.76, 25.69], [4.05, 8.13, 23.64], [3.73, 6.76, 21.58], [4.06, 8.13, 19.54], [3.78, 6.8, 17.47], [4.4, 0.85, 27.74], [5.99, 7.67, 25.69], [4.4, 0.85, 23.64], [5.99, 7.67, 21.6], [4.4, 0.85, 19.6], [6.07, 7.67, 17.47], [0.52, 1.76, 27.74], [0.2, 0.4, 25.69], [0.52, 1.76, 23.64], [0.2, 0.4, 21.6], [0.52, 1.77, 19.58], [0.22, 0.48, 17.56]], "largest_force_eV_per_A": 0.07}, "run_times": ["structure search with the learned potential PET-MAD and D3 (126 atoms): 231 s on 16 vCPUs (AMD EPYC).", "r²SCAN+rVV10 relaxation of a slab in our DFT code, 3 runs (54 to 126 atoms): 42 to 3,009 s each on 16 vCPUs (AMD EPYC, Intel Xeon).", "r²SCAN+rVV10 single point of a slab in our DFT code, 3 runs (54 to 126 atoms): 20 to 2,620 s each on 16 vCPUs (AMD EPYC)."]}